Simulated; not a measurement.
{"formula": "CsCOF3", "space_group": "P2_1/c", "property": "large polarons", "method": {"name": "r²SCAN, by Fröhlich's model and Feynman's solution of it, from the band masses, the Born charges and the vibrations at Γ", "program": "dft", "known_error": "In our tests on six simple semiconductors and halides, the electrons' coupling lay within 20% of the value that follows from measurements in five (listed by Devreese, arXiv:cond-mat/0004497) and was half of it in CuCl (whose measured phonon we took from memory), and holes, edges of d or f bands and compounds of Pb, Bi or Po weren't tested."}, "notes": ["Masses are in electron masses, at the polar phonons' energy from each band edge, and α is the Fröhlich coupling. The model leaves out short-range forces, which can trap a carrier whatever its α.", "Here k is in the reciprocal vectors of the cell that is given.", "The remaining notes are on the crystal's structure and ground state.", "The gap of a halide in r²SCAN is typically 25 to 35% too narrow, by our tests."], "caution": "Some of these results are doubtful; see the notes after them.", "structure": {"cell": {"a": 5.906, "b": 7.764, "c": 9.513, "beta": 90.67}, "sites": [["Cs", "4e", 0.2289, 0.1567, 0.1811], ["C", "4e", 0.2397, 0.7062, 0.0645], ["O", "4e", 0.0689, 0.7076, 0.5818], ["F", "4e", 0.2659, 0.6282, 0.9324], ["F", "4e", 0.2746, 0.5668, 0.1582], ["F", "4e", 0.4504, 0.703, 0.5797]], "relaxed_in": "r²SCAN", "starting_structure": "a calculated one from the Materials Project"}, "values": {"electron_frohlich_coupling": 6.15, "electron_polaron_binding_meV": null, "electron_polaron_mass_m_e": null, "hole_frohlich_coupling": null, "hole_polaron_binding_meV": null, "hole_polaron_mass_m_e": null, "mean_longitudinal_polar_phonon_meV": 26}, "ground_state": {"method": "r²SCAN", "program": "dft", "energy_above_hull_meV_per_atom": 0, "magnetic_order": "none"}, "notes_on_the_results": {"notes": ["ε∞ is 1.98 and ε₀ is 5.21, and 1/ε∞ − 1/ε₀, as a mean over directions, is 0.313. The longitudinal polar modes that screen most lie between 7 and 120 meV. One mean stands for them only roughly.", "Electrons, at Γ: the conductivity mass is 0.55, and α uses ⟨√m⟩² = 0.54. Summed over the polar modes, α is 6.15, and with a mean phonon of 26 meV the length √(ħ/2mω) is 16.5 Å. The polaron is bound by 177 meV, and its mass is 4.1. The polaron's binding and mass count as no value, since so strongly coupled a carrier may well trap itself and hop, which a large polaron's model doesn't describe.", "Holes, at a point near k = (0.42, 0, −0.28): by our interpolation, one of their bands is flat, or curves the other way, in some direction, so no mass is given, and the model isn't applied.", "Each band within 0.12 eV of an edge is calculated out to 0.4 Å⁻¹ from it, and interpolated smoothly between the calculated directions. The conductivity mass is from the carriers' mean squared speed in those bands, by Boltzmann's weights. Their kT is set to two fifths of the phonons' energy, so that a parabolic band's current would be carried at that energy.", "For the coupling and the range of masses, a band is taken as a parabola in each direction, which understates α and the polaron's mass where it flattens further out. Where it doesn't reach the phonons' energy, the parabola is fitted where it comes nearest to that, and is rough. In the coupling, a split-off band counts by its Boltzmann factor at 300 K, or is left out if it's over 0.04 eV away and flat in some direction. A polaron's mass is the conductivity mass times the factor that Feynman's whole solution gives for the ellipsoid that best fits its band.", "The lowest vibration at Γ, at 18 cm⁻¹, is too near zero to tell whether the crystal would distort."]}, "run_times": {"this_property": ["r²SCAN DFPT Γ-point phonons, permittivity and Born charges with their ground state (24 atoms, 24 k-points, further k-points of its own for the field's response): 42 s on 16 vCPUs (AMD EPYC).", "r²SCAN single point with band energies, 2 runs (24 atoms, 24 k-points): 20 s (bands at 105 k-points) and 21 s (bands at 197 k-points) on 16 vCPUs (AMD EPYC).", "r²SCAN single point with band energies (24 atoms, 24 k-points, bands at 1 k-point): 9 s on 4 vCPUs (AMD EPYC).", "r²SCAN single point with band energies (24 atoms, 24 k-points, bands at 197 k-points): 2.1 min on 4 vCPUs (Intel Xeon).", "Together these used 31 vCPU-minutes."]}}